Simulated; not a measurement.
{"formula": "Pd7AgAu4", "space_group": "P-1", "property": "Mössbauer parameters", "of": {"nucleus": "197Au"}, "method": {"name": "r²SCAN", "program": "dft", "known_error": "Those of linear gold(I) were 11 to 38% too small, and those of square-planar gold(III) up to 1.9 mm/s off, most of all where the measured one is near zero. These runs use the DFT code's usual PAW data, as the ground state did."}, "notes": ["The hyperfine field rests on the calculated magnetic order, leaves out its orbital and dipolar parts, which can be as large, and isn't given as a value. It has hardly been tested at this nucleus, and may be several times off.", "Spin–orbit coupling is left out, which can move the gradients at and beside Au. In our tests it moved some heavy elements' by next to nothing, and Bi's in Bi₂Se₃ by over half.", "The gradients are those of the magnetic state, whose order, uneven filling of the orbitals or slight distortion can give a site a gradient or an asymmetry that the structure's symmetry forbids."], "caution": "Some of these results are doubtful; see the notes after them.", "structure": {"cell": {"a": 4.907, "b": 5.627, "c": 7.462, "alpha": 100.71, "beta": 108.67, "gamma": 90.16}, "sites": [["Pd", "1a", 0, 0, 0], ["Pd", "2i", 0.1684, 0.4168, 0.6681], ["Pd", "2i", 0.3325, 0.8328, 0.3313], ["Pd", "2i", 0.4996, 0.7502, 0.0013], ["Ag", "1c", 0, 0.5, 0], ["Au", "2i", 0.169, 0.9196, 0.6694], ["Au", "2i", 0.3325, 0.3338, 0.3318]], "relaxed_in": "r²SCAN", "starting_structure": "a calculated one from the Alexandria database"}, "values": {"sites": {"Au1": {"isomer_shift_mm_per_s": null, "quadrupole_splitting_mm_per_s": -0.11, "contact_hyperfine_field_T": null}, "Au2": {"isomer_shift_mm_per_s": null, "quadrupole_splitting_mm_per_s": 0.14, "Vzz_1e21_V_per_m2": 1.18, "asymmetry": 0.73, "Vzz_axis": "along its bonds to Ag and Pd", "contact_hyperfine_field_T": null}}}, "ground_state": {"method": "r²SCAN", "program": "dft", "energy_above_hull_meV_per_atom": 10, "magnetic_order": "ferromagnetic", "kind_of_order_is_decided_in_this_method": false}, "notes_on_the_results": {"notes": ["The parameters are for atoms at rest. Velocities are for the γ ray of 77.3 keV. The splitting has the sign of eQVzz, for the ground level's tabulated quadrupole moment Q of +547 mb (Stone, IAEA, INDC(NDS)-0833, 2021). A site's number counts its element's sites in the structure's order.", "At Au1 the isomer shift comes out as +0.63 mm/s.", "At Au1, a coarser mesh of k-points changes the quadrupole splitting by 0.03 mm/s.", "So its gradient, in 10²¹ V/m², isn't given as a value: Vzz = −0.94 at 16° to its shortest bond (to Pd) and η = 0.64.", "At Au1 the calculation gives a contact hyperfine field of −3.3 T, counted as positive along the crystal's net spin moment.", "At Au2 the isomer shift comes out as +0.48 mm/s.", "At Au2, a coarser mesh of k-points changes the quadrupole splitting by 0.02 mm/s.", "At Au2 the calculation gives a contact hyperfine field of −3.9 T, counted as positive along the crystal's net spin moment.", "By Löwdin's projections in the DFT code, Au1's d orbitals hold 9.73 electrons, and dxy + dx²−y² − (dxz + dyz)/2 − dz² is 0.00, with z along the axis of Vzz; Au2's d orbitals hold 9.74 electrons, and dxy + dx²−y² − (dxz + dyz)/2 − dz² is −0.01, with z along the axis of Vzz. These counts move charge from anions to cations, so they compare only between sites with like neighbours, and to about 0.03 electron. A positive imbalance makes Vzz more positive, but uneven p orbitals, which aren't counted, often outweigh it.", "The isomer shift is against a source in Pt, from the density at the nucleus by a straight line that is fitted to the measured shifts of 12 sites. It misses those by nearly a fifth of their range, so the shift isn't given as a value.", "The remaining notes are on the crystal's structure and ground state.", "DFT often gives a metal weak moments that the real one lacks, so this one's may not be real.", "We don't give the band gap with spin–orbit coupling, which is in doubt."]}, "run_times": {"this_property": ["r²SCAN single point with electric field gradients (12 atoms, 1,056 k-points, spin-polarised): 2.1 min on 16 vCPUs (AMD EPYC).", "r²SCAN single point with electric field gradients on a coarser k-mesh as a check (12 atoms, 480 k-points, spin-polarised): 3.7 min on 16 vCPUs (Intel Xeon).", "r²SCAN single point (12 atoms, 480 k-points, spin-polarised): 4.5 min on 16 vCPUs (Intel Xeon).", "Together these used 2.8 vCPU-hours."]}}